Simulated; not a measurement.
{"formula": "Ba2Ir3CuSn4", "space_group": "P-4m2", "property": "optical response and colour of a metal", "method": {"name": "r²SCAN", "program": "dft", "known_error": "In our tests on 21 metals, its reflectance near 633 nm missed the measured one by 4 percentage points in the median, but by 19 to 28 in copper, TiN and AuAl₂, and in an earlier test by 38 in VN."}, "notes": ["The spectrum is that of independent particles, without local fields or spin–orbit coupling. The free electrons' damping isn't calculated, but taken as 0.1 eV. The transitions between bands are smeared by 0.1 eV, and their lifetimes, which would smooth peaks and dips, are left out.", "A reflectance is a flat surface's at normal incidence, and the colour is that of its mirror reflection in daylight. They and ε are means over polarisations. The film is free-standing and has that mean ε, and the sunlight is AM1.5G. The sphere is far smaller than the wavelength, and a value for a range is a mean over photon energy.", "The lowest plasmon is taken as the first energy at which ε₁ rises through zero with an ε₂ under 2, or under 5 if that zero is sharp. The strongest peak of energy loss can lie far higher. Over 8 eV ε₁ often grazes zero, so the plasmon can be many eV wide, and another zero could have counted. Its energy hasn't been tested against measurement."], "structure": {"cell": {"a": 4.693, "c": 10.664}, "sites": [["Ba", "2g", 0, 0.5, 0.2438], ["Ir", "1a", 0, 0, 0], ["Ir", "2g", 0, 0.5, 0.6265], ["Cu", "1b", 0.5, 0.5, 0], ["Sn", "1c", 0.5, 0.5, 0.5], ["Sn", "1d", 0, 0, 0.5], ["Sn", "2g", 0, 0.5, 0.8789]], "relaxed_in": "r²SCAN", "starting_structure": "a calculated one from the Alexandria database"}, "values": {"unscreened_plasma_energy_of_free_electrons_eV": 3.68, "least_unscreened_plasma_energy_over_polarisations_eV": 2.06, "polarisation_of_plasmon_and_onset": "across c", "lowest_plasmon_eV": 11.87, "interband_onset_eV": null, "reflectance_percent": {"450 nm": 42, "550 nm": 56, "633 nm": 55, "650 nm": 55}, "permittivity_at_633_nm": {"ε1": -3.8, "ε2": 15}, "interband_ε2": {"0.5 eV": 73, "0.75 eV": 51, "1 eV": 30, "1.25 eV": 22, "1.5 eV": 18, "2 eV": 15, "3 eV": 7.7, "5 eV": 7.7}, "plasmonic_quality_−ε1/ε2_at_633_nm": 0.25, "colour_CIELAB": {"L*": 79, "a*": -4, "b*": 12, "C*": 12}, "sunlight_absorbed_by_an_opaque_piece_percent": 40, "daylight_through_a_10_nm_film_percent": 34, "width_of_hyperbolic_range_eV": 0.0, "absorption_of_a_small_sphere_in_water_um2_per_um3": {"400 to 700 nm": 26, "700 to 1350 nm": 6.7}, "mean_interband_ε2_from_800_to_2500_nm": 36}, "ground_state": {"method": "r²SCAN", "program": "dft", "energy_above_hull_meV_per_atom": 62, "magnetic_order": "none"}, "notes_on_the_results": {"notes": ["The free electrons' plasma energy is 3.68 eV (4.3 across c and 2.1 along c). The plasmon is given for light polarised across c, where the crystal conducts best. That polarisation's ε₁ first rises through zero at 3.65 eV, but with an ε₂ of 6.1 that is too damped to count as a plasmon. The lowest zero that is sharp, or has little loss, is the plasmon at 11.87 eV.", "Up to 8 eV, the mean ε₂ of the transitions between bands has a local peak of 7.8 at 4.9 eV. For light polarised across c, the ε₂ of the transitions between bands is already over 1 at 0.3 eV, the lowest energy that is looked at, so no onset is given. A clear window, in which it stays under 1 just above the plasmon, is looked for only where the plasmon lies under 5 eV.", "At 633 nm, depending on the polarisation, it reflects 53% across c and 59% along c, a contrast of 6 points.", "Between 0.5 and 5 eV, a small sphere of it in water absorbs with its most prominent peak at 3.32 eV, where its cross-section for each volume is 46 μm² per μm³ and ε is −0.01 + 4.7i for the polarisation that absorbs most. The sphere's plasmon needs ε₁ near −3.5 and a small ε₂.", "From 5.00 eV to 5.43 eV, ε₁ is negative for one polarisation and positive for another, and that is the widest of several such stretches. But to count as hyperbolic it has to be larger in size than ε₂ in both, and no such range is 0.05 eV wide. Within that stretch it comes nearest at 5.12 eV, where ε is 1.7 + 6.9i across c and −0.80 + 7.5i along c."]}, "run_times": {"this_property": ["r²SCAN single point with independent-particle optics (10 atoms, 256 k-points, 128-point k-mesh for the optics, 168 bands, k·p interpolation between the k-points): 2.7 min on 4 vCPUs (AMD EPYC)."]}}